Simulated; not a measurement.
{"formula": "TaV2Rh", "space_group": "Ama2", "property": "orbital make-up of the electronic states", "method": {"name": "r²SCAN, with Löwdin's projections of the states", "program": "our DFT code", "known_error": "In our tests on 61 crystals, our DFT code and VASP agreed within 0.05 eV on a centre and 1 point on a share nine times in ten, but another choice of orbitals often changes a share by 10 to 60% of itself, and typically moves a centre by 0.1 eV, or by 0.3 for an early metal's d and 0.7 for a metal's p."}, "notes": ["Our DFT code projects the states on free atoms' orbitals, made orthogonal by Löwdin's method, and our own script averages over energy, so counts and shares are approximate.", "A shell's centre is the mean energy of the middle 80% of its filled states, over all its element's atoms, and its marks are the means around their 10% and 90% points. Its count includes its share of the bonds, so a formally empty shell has one too.", "Energies are from the Fermi level, and states are counted down to −12 eV, or −17 for Ta 5d and V 3d. A shell may have gaps between its marks, so its centre is a mean and needn't be a level. Weight in a distant band can pull a mark far out, and the centre too.", "Densities of states are of both spins, and are converged to about 5%, except beside narrow peaks and in dips. Those at the Fermi level are averaged over about 0.1 eV, so beside a steep edge they take in its tail.", "The rest of the states lies in shells that aren't named, such as most elements' outer s, or in no orbital, as between the atoms. Most metals' empty p shells aren't projected on, so their neighbours' counts and shares take in part of that weight.", "These states are calculated without spin–orbit coupling, which would split Ta 5d."], "values": {"filled_shells": {"Ta 5d": {"electrons_per_atom": 4.1, "centre_eV": -2.54, "lower_mark_eV": -4.7, "upper_mark_eV": -0.8}, "V 3d": {"electrons_per_atom": 3.9, "centre_eV": -1.77, "lower_mark_eV": -4.2, "upper_mark_eV": -0.5}, "Rh 4d": {"electrons_per_atom": 8.1, "centre_eV": -3.64, "lower_mark_eV": -4.8, "upper_mark_eV": -1.8}}, "states_at_the_fermi_level_per_eV_per_atom": 0.51, "mean_states_per_eV_per_atom_in_ranges_from_the_fermi_level": {"−1.5 to 0 eV": 1.08, "−0.3 to 0 eV": 0.52, "0 to 0.3 eV": 1.07, "0 to 1.5 eV": 1.06}, "shares_at_the_fermi_level_percent": {"V 3d": 63, "Ta 5d": 15, "Rh 4d": 13, "the rest": 9}, "states_at_the_fermi_level_per_eV_per_atom_of_its_element": {"Ta 5d": 0.3, "V 3d": 0.64, "Rh 4d": 0.26}}, "structure": {"cell": {"a": 4.86, "b": 6.95, "c": 6.932}, "sites": [["Ta", "4b", 0.25, 0.1289, 0], ["V", "4a", 0, 0, 0.3777], ["V", "4b", 0.25, 0.3785, 0.2488], ["Rh", "4b", 0.25, 0.2472, 0.6246]], "relaxed_in": "r²SCAN", "starting_structure": "a calculated one from the Open Quantum Materials Database"}, "ground_state": {"method": "r²SCAN", "program": "our DFT code", "energy_above_hull_meV_per_atom": 38, "magnetic_order": "none"}, "notes_on_the_results": {"notes": ["Within 1.5 eV of the Fermi level the density of states, per eV and atom and averaged over about 0.1 eV, is highest (1.81) at the lower end of that range. Within 1.5 eV of the Fermi level it is lowest (0.46) at −0.10 eV."]}, "run_times": {"this_property": ["Our DFT code, r²SCAN single point with density of states (8 atoms, 7×7×7 k-mesh, 14×14×14 k-mesh for the density of states): 34 s on 16 vCPUs (Intel Xeon)."]}}